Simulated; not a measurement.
{"formula": "BiRhSbO6", "space_group": "P-31c", "property": "plasma frequency and Fermi velocity", "method": {"name": "r²SCAN", "program": "The DFT code and BoltzTraP2 26.3.1", "known_error": "In our tests on 28 metals, its plasma frequencies missed the measured ones by 13% in the median and were mostly too high, most of all in the magnets Fe and FeSn, at 1.7 and 2.6 times the measured."}, "notes": ["BoltzTraP2 interpolated the bands from 126 irreducible k-points. The sums over the Fermi surface are at 300 K, without spin–orbit coupling. The plasma frequency is Drude's, unscreened. All electrons are taken to have one mean free path λ, which isn't calculated. Correlations that make electrons heavier are left out.", "These are the figures of the magnetic order that is given, and can change much with that order.", "The remaining notes are on the crystal's structure and ground state.", "Without a U, r²SCAN can turn an insulating oxide or halide with moments into a metal.", "The magnetic orders were compared without spin–orbit coupling, which is strong on Rh, and can change which is lowest.", "r²SCAN can give a metal moments that are too large, or that the real one lacks, and can choose the wrong order."], "structure": {"cell": {"a": 5.246, "c": 9.858}, "sites": [["Bi", "2b", 0, 0, 0], ["Rh", "2c", "1/3", "2/3", 0.25], ["Sb", "2d", "2/3", "1/3", 0.25], ["O", "12i", 0.0007, 0.366, 0.1395]], "relaxed_in": "r²SCAN", "starting_structure": "a calculated one from the Alexandria database"}, "values": {"plasma_frequency_eV": 1.37, "rms_fermi_velocity_1e5_m_per_s": 1.35, "resistivity_times_mean_free_path_1e-16_ohm_m2": 38.1, "lowest_plasma_frequency_eV": 1.13, "highest_plasma_frequency_eV": 1.47, "resistivity_times_mean_free_path_along_best_axis_1e-16_ohm_m2": 34.0, "resistivity_times_mean_free_path_along_worst_axis_1e-16_ohm_m2": 50.2, "spin_polarisation_of_current_percent": -81}, "ground_state": {"method": "r²SCAN", "program": "dft", "energy_above_hull_meV_per_atom": 70, "magnetic_order": "ferromagnetic"}, "notes_on_the_results": {"notes": ["The plasma frequency is 1.47 eV in the ab plane and 1.13 along c, with a root mean square of 1.37.", "The resistivity times λ is 34.0 × 10⁻¹⁶ Ω m² in the ab plane and 50.2 along c, with a harmonic mean of 38.1.", "The mean plasma frequency is 0.42 eV for the majority spin and 1.30 eV for the minority spin, which add in squares. In these sums the two spins have 0.06 and 0.45 states per eV and atom, with root-mean-square velocities of 1.24 and 1.36 × 10⁵ m/s. With one relaxation time, the current's spin polarisation is 81%, in favour of the minority spin."]}, "run_times": {"this_property": ["r²SCAN single point with band energies, 3 runs (18 atoms, 600 k-points, spin-polarised): from 25 s (bands at 50 k-points) to 89 s (bands at 126 k-points) on 16 vCPUs, summing to 3.2 min.", "BoltzTraP2, band interpolation and Boltzmann transport, 2 runs (18 atoms, 10 bands): 4 s (50 irreducible k-points) and 4 s (126 irreducible k-points) on 4 vCPUs (AMD EPYC).", "Together these used 51 vCPU-minutes."]}}